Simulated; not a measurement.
{"series": "Ions by the loss of NH2 from GeFₙ(NH2)2, in the gas", "what_changes": "the number of F ligands, n", "about": "These values are gathered from the members' own records, and the series may have further members that aren't given here. A pair of members is compared in the methods that have both. The methods disagree on it if two put it in opposite orders, each by more than any stated margin, and it's otherwise too close to tell if one is within that margin. Signs are counted likewise. A percentage is null where the mean size is within the margin. Agreement between methods doesn't show that they're right.", "quantities": [{"quantity": "the threshold at 0 K of dissociative attachment, with the electron on what is lost, in eV", "methods_and_checks": ["A threshold is the least energy that an electron has to bring for the parts at rest, with no barrier or resonance calculated, and a negative one means that the step gives out energy. Single points in PySCF, in a triple-zeta basis with diffuse functions (quadruple zeta for CCSD(T)), on ωB97X-D3(BJ) structures, with a shared spin–orbit shift and, unless the value is vertical, zero-point energy. A member may never have been made. Each ion has the lowest form that any start reached. Other isomers weren't searched for, and may lie lower. Thresholds of attachment aren't checked against measurements."], "members": [{"member": "e⁻ + Ge(NH2)2 → Ge(NH2) + NH2⁻", "ωB97M-V": 2.93, "PBE0-D3(BJ)": 2.96, "r²SCAN-D4": 2.91, "B2GP-PLYP-D3(BJ)": 2.94, "CCSD(T)": 2.89}, {"member": "e⁻ + GeF(NH2)2 → GeF(NH2) + NH2⁻", "ωB97M-V": 0.63, "PBE0-D3(BJ)": 0.87, "r²SCAN-D4": 0.86, "B2GP-PLYP-D3(BJ)": 0.71, "CCSD(T)": 0.64}, {"member": "e⁻ + GeF2(NH2)2 → GeF2(NH2) + NH2⁻", "ωB97M-V": 3.12, "PBE0-D3(BJ)": 3.13, "r²SCAN-D4": 2.98, "B2GP-PLYP-D3(BJ)": 3.17, "CCSD(T)": 3.21}], "agreement": {"margin": 0.05, "all methods": {"on_each_member's_sign": {"agree": 3, "disagree": 0}, "on_each_pair's_order": {"agree": 3, "disagree": 0}}, "PBE0-D3(BJ) against ωB97M-V": {"on_each_member's_sign": {"agree": 3, "disagree": 0}, "on_each_pair's_order": {"agree": 3, "disagree": 0}, "mean_difference": 0.0933, "mean_absolute_difference_as_percent_of_the_mean_size": 4.2, "mean_absolute_difference_in_changes_between_members_as_percent_of_their_mean_size": 9.2}, "r²SCAN-D4 against ωB97M-V": {"on_each_member's_sign": {"agree": 3, "disagree": 0}, "on_each_pair's_order": {"agree": 3, "disagree": 0}, "mean_difference": 0.0233, "mean_absolute_difference_as_percent_of_the_mean_size": 5.8, "mean_absolute_difference_in_changes_between_members_as_percent_of_their_mean_size": 14.9}, "B2GP-PLYP-D3(BJ) against ωB97M-V": {"on_each_member's_sign": {"agree": 3, "disagree": 0}, "on_each_pair's_order": {"agree": 3, "disagree": 0}, "mean_difference": 0.0467, "mean_absolute_difference_as_percent_of_the_mean_size": 2.1, "mean_absolute_difference_in_changes_between_members_as_percent_of_their_mean_size": 2.8}, "CCSD(T) against ωB97M-V": {"on_each_member's_sign": {"agree": 3, "disagree": 0}, "on_each_pair's_order": {"agree": 3, "disagree": 0}, "mean_difference": 0.02, "mean_absolute_difference_as_percent_of_the_mean_size": 2.1, "mean_absolute_difference_in_changes_between_members_as_percent_of_their_mean_size": 5.2}}}, {"quantity": "the threshold at 0 K of dissociative ionisation, in eV", "methods_and_checks": ["A threshold is the least energy that an electron has to bring for the parts at rest, with no barrier or resonance calculated, and a negative one means that the step gives out energy. Single points in PySCF, in a triple-zeta basis with diffuse functions (quadruple zeta for CCSD(T)), on ωB97X-D3(BJ) structures, with a shared spin–orbit shift and, unless the value is vertical, zero-point energy. A member may never have been made. Each ion has the lowest form that any start reached. Other isomers weren't searched for, and may lie lower. The check that follows covers only the members that are marked as within it. On 16 measured thresholds of dissociative ionisation (of halomethanes, three hydrides and three carbonyls), ωB97M-V is off by a mean of 0.25 eV (2.1%), which passes the limit of 3% that was set beforehand, as do its trends."], "members": [{"member": "e⁻ + Ge(NH2)2 → Ge(NH2)⁺ + NH2 + 2 e⁻", "ωB97M-V": 10.36, "PBE0-D3(BJ)": 10.39, "r²SCAN-D4": 10.42, "B2GP-PLYP-D3(BJ)": 10.39, "CCSD(T)": 10.45}, {"member": "e⁻ + GeF(NH2)2 → GeF(NH2)⁺ + NH2 + 2 e⁻", "ωB97M-V": 10.92, "PBE0-D3(BJ)": 10.98, "r²SCAN-D4": 10.97, "B2GP-PLYP-D3(BJ)": 11.0, "CCSD(T)": 11.09}, {"member": "e⁻ + GeF2(NH2)2 → GeF2(NH2)⁺ + NH2 + 2 e⁻", "ωB97M-V": 12.28, "PBE0-D3(BJ)": 12.2, "r²SCAN-D4": 12.13, "B2GP-PLYP-D3(BJ)": 12.27, "CCSD(T)": 12.34}], "agreement": {"margin": 0.05, "all methods": {"on_each_member's_sign": {"agree": 3, "disagree": 0}, "on_each_pair's_order": {"agree": 3, "disagree": 0}}, "PBE0-D3(BJ) against ωB97M-V": {"on_each_member's_sign": {"agree": 3, "disagree": 0}, "on_each_pair's_order": {"agree": 3, "disagree": 0}, "mean_difference": 0.00333, "mean_absolute_difference_as_percent_of_the_mean_size": 0.5, "mean_absolute_difference_in_changes_between_members_as_percent_of_their_mean_size": 7.3}, "r²SCAN-D4 against ωB97M-V": {"on_each_member's_sign": {"agree": 3, "disagree": 0}, "on_each_pair's_order": {"agree": 3, "disagree": 0}, "mean_difference": -0.0133, "mean_absolute_difference_as_percent_of_the_mean_size": 0.8, "mean_absolute_difference_in_changes_between_members_as_percent_of_their_mean_size": 10.9}, "B2GP-PLYP-D3(BJ) against ωB97M-V": {"on_each_member's_sign": {"agree": 3, "disagree": 0}, "on_each_pair's_order": {"agree": 3, "disagree": 0}, "mean_difference": 0.0333, "mean_absolute_difference_as_percent_of_the_mean_size": 0.4, "mean_absolute_difference_in_changes_between_members_as_percent_of_their_mean_size": 4.7}, "CCSD(T) against ωB97M-V": {"on_each_member's_sign": {"agree": 3, "disagree": 0}, "on_each_pair's_order": {"agree": 3, "disagree": 0}, "mean_difference": 0.107, "mean_absolute_difference_as_percent_of_the_mean_size": 1.0, "mean_absolute_difference_in_changes_between_members_as_percent_of_their_mean_size": 5.7}}}, {"quantity": "the threshold at 0 K of dissociative attachment, with the electron on what remains, in eV", "methods_and_checks": ["A threshold is the least energy that an electron has to bring for the parts at rest, with no barrier or resonance calculated, and a negative one means that the step gives out energy. Single points in PySCF, in a triple-zeta basis with diffuse functions (quadruple zeta for CCSD(T)), on ωB97X-D3(BJ) structures, with a shared spin–orbit shift and, unless the value is vertical, zero-point energy. A member may never have been made. Each ion has the lowest form that any start reached. Other isomers weren't searched for, and may lie lower. Thresholds of attachment aren't checked against measurements."], "members": [{"member": "e⁻ + Ge(NH2)2 → Ge(NH2)⁻ + NH2", "ωB97M-V": 3.44, "PBE0-D3(BJ)": 3.22, "r²SCAN-D4": 3.1, "B2GP-PLYP-D3(BJ)": 3.43, "CCSD(T)": 3.38}, {"member": "e⁻ + GeF(NH2)2 → GeF(NH2)⁻ + NH2", "ωB97M-V": 1.21, "PBE0-D3(BJ)": 1.22, "r²SCAN-D4": 1.18, "B2GP-PLYP-D3(BJ)": 1.27, "CCSD(T)": 1.25}, {"member": "e⁻ + GeF2(NH2)2 → GeF2(NH2)⁻ + NH2", "ωB97M-V": 0.94, "PBE0-D3(BJ)": 0.99, "r²SCAN-D4": 0.88, "B2GP-PLYP-D3(BJ)": 1.04, "CCSD(T)": 1.1}], "agreement": {"margin": 0.05, "all methods": {"on_each_member's_sign": {"agree": 3, "disagree": 0}, "on_each_pair's_order": {"agree": 3, "disagree": 0}}, "PBE0-D3(BJ) against ωB97M-V": {"on_each_member's_sign": {"agree": 3, "disagree": 0}, "on_each_pair's_order": {"agree": 3, "disagree": 0}, "mean_difference": -0.0533, "mean_absolute_difference_as_percent_of_the_mean_size": 5.0, "mean_absolute_difference_in_changes_between_members_as_percent_of_their_mean_size": 10.8}, "r²SCAN-D4 against ωB97M-V": {"on_each_member's_sign": {"agree": 3, "disagree": 0}, "on_each_pair's_order": {"agree": 3, "disagree": 0}, "mean_difference": -0.143, "mean_absolute_difference_as_percent_of_the_mean_size": 7.7, "mean_absolute_difference_in_changes_between_members_as_percent_of_their_mean_size": 12.4}, "B2GP-PLYP-D3(BJ) against ωB97M-V": {"on_each_member's_sign": {"agree": 3, "disagree": 0}, "on_each_pair's_order": {"agree": 3, "disagree": 0}, "mean_difference": 0.05, "mean_absolute_difference_as_percent_of_the_mean_size": 3.0, "mean_absolute_difference_in_changes_between_members_as_percent_of_their_mean_size": 4.4}, "CCSD(T) against ωB97M-V": {"on_each_member's_sign": {"agree": 3, "disagree": 0}, "on_each_pair's_order": {"agree": 3, "disagree": 0}, "mean_difference": 0.0467, "mean_absolute_difference_as_percent_of_the_mean_size": 4.7, "mean_absolute_difference_in_changes_between_members_as_percent_of_their_mean_size": 8.8}}}]}